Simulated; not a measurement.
{"formula": "La3As2Te", "space_group": "P-3m1", "property": "optical response and colour of a metal", "method": {"name": "r²SCAN+rVV10", "program": "dft", "known_error": "In our tests on 21 metals, its reflectance near 633 nm missed the measured one by 4 percentage points in the median, but by 19 to 28 in copper, TiN and AuAl₂, and in an earlier test by 38 in VN."}, "notes": ["The spectrum is that of independent particles, without local fields or spin–orbit coupling. The free electrons' damping isn't calculated, but taken as 0.1 eV. The transitions between bands are smeared by 0.1 eV, and their lifetimes, which would smooth peaks and dips, are left out.", "A reflectance is a flat surface's at normal incidence, and the colour is that of its mirror reflection in daylight. They and ε are means over polarisations. The film is free-standing and has that mean ε, and the sunlight is AM1.5G. The sphere is far smaller than the wavelength, and a value for a range is a mean over photon energy.", "r²SCAN+rVV10 misplaces the f levels of La, so the transitions from or to them are unreliable.", "The lowest plasmon is taken as the first energy at which ε₁ rises through zero with an ε₂ under 2, or under 5 if that zero is sharp. The strongest peak of energy loss can lie far higher."], "values": {"unscreened_plasma_energy_of_free_electrons_eV": 3.05, "least_unscreened_plasma_energy_over_polarisations_eV": 2.05, "polarisation_of_plasmon_and_onset": "across c", "lowest_plasmon_eV": 1.16, "interband_onset_eV": null, "width_of_clear_window_above_plasmon_eV": 0.59, "reflectance_percent": {"450 nm": 32, "550 nm": 30, "633 nm": 29, "650 nm": 28}, "permittivity_at_633_nm": {"ε1": 10, "ε2": 3.2}, "interband_ε2": {"0.5 eV": 31, "0.75 eV": 7.0, "1 eV": 2.1, "1.25 eV": 0.98, "1.5 eV": 0.52, "2 eV": 3.7, "3 eV": 8.0, "5 eV": 8.3}, "colour_CIELAB": {"L*": 62, "a*": -1, "b*": -2, "C*": 2}, "sunlight_absorbed_by_an_opaque_piece_percent": 66, "daylight_through_a_10_nm_film_percent": 52, "width_of_hyperbolic_range_eV": 0.0, "absorption_of_a_small_sphere_in_water_um2_per_um3": {"400 to 700 nm": 7.9, "700 to 1350 nm": 12}, "mean_interband_ε2_from_800_to_2500_nm": 6.0}, "structure": {"cell": {"a": 4.409, "c": 10.979}, "sites": [["La", "1a", 0, 0, 0], ["La", "2d", "1/3", "2/3", 0.3095], ["As", "2d", "1/3", "2/3", 0.8377], ["Te", "1b", 0, 0, 0.5]], "relaxed_in": "r²SCAN+rVV10", "starting_structure": "a calculated one from the Open Quantum Materials Database"}, "ground_state": {"method": "r²SCAN+rVV10", "program": "dft", "energy_above_hull_meV_per_atom": 0, "magnetic_order": "none"}, "notes_on_the_results": {"notes": ["The free electrons' plasma energy is 3.05 eV (3.4 across c and 2.1 along c). The plasmon is given for light polarised across c, where the crystal conducts best. With the transitions between bands, the lowest plasmon lies at 1.16 eV, where that polarisation's ε₁ rises through zero and ε₂, with the free electrons' part, is 1.3. By axis, the lowest plasmons are: 1.16 eV across c and 1.24 eV (a zero at 0.26 eV is too damped) along c.", "Up to 8 eV, the mean ε₂ of the transitions between bands has local peaks of 31 at 0.5 eV and 10 at 4.2 eV. For light polarised across c, the ε₂ of the transitions between bands is already over 1 at 0.3 eV, the lowest energy that is looked at, so no onset is given. But it falls under 1 higher up. Counting only energies below 5 eV, it stays there longest from 0.97 eV, and that stretch ends at 1.76 eV. It stays under 1 from the plasmon up to 1.76 eV, which is a clear window of 0.59 eV.", "Between 0.5 and 5 eV, a small sphere of it in water absorbs with its most prominent peak at 1.02 eV, where its cross-section for each volume is 43 μm² per μm³ and ε is −3.3 + 2.0i for the polarisation that absorbs most. The sphere's plasmon needs ε₁ near −3.5 and a small ε₂.", "From 0.3 eV, the lowest energy that is looked at, to 0.50 eV, ε₁ is negative for one polarisation and positive for another, and that is the widest of several such stretches. But to count as hyperbolic it has to be larger in size than ε₂ in both, and no such range is 0.05 eV wide. Within that stretch it comes nearest at 0.34 eV, where ε is −78 + 31i across c and 32 + 34i along c."]}, "run_times": {"this_property": ["r²SCAN+rVV10 single point with independent-particle optics (6 atoms, 400 k-points, 87 empty bands, k·p interpolation between the k-points): 22 min on 4 vCPUs (AMD EPYC)."]}}